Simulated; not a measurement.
{"fragment": "SiH3SiH2", "formula": "Si2H5", "covered_by": "Si*, 12 in the cell, or 9.6 a nm²", "face": "tetragonal WSi₂(112)", "about": "Part of a network of reactions for the thermal atomic layer deposition of WSi2 on itself. The slab was cut from the crystal at rev-vdW-DF2's lattice (a = 3.226, c = 7.858 Å), and is 8.4 Å thick, with its lowest 57% of atoms held and Si outermost. In rev-vdW-DF2 it had the lowest surface energy of 19 endings of 9 low-index faces that aren't polar, each in its smallest cell, at chemical potentials midway between those of the film's equilibria with its two neighbouring solids. In rev-vdW-DF2's tests of this slab with Cl, CO and an adatom, a finer k-mesh than the energies' moved an energy of adsorption by up to 0.005 eV (0.3%), a wider cell (where the site was the same) by 0.04 eV (2.4%), and more held layers by 0.09 eV (5.5%), where the percentages are of those energies' mean size. Its outer atoms shift off their symmetric places, in patterns that lie within 0.02 eV a cell of one another. The film is taken to be this form of the crystal, though it may grow in another, or be amorphous.", "method": "Plane-wave PAW DFT in our DFT code. rev-vdW-DF2 made the structures and vibrations, from starts that learned potentials proposed, and r²SCAN+rVV10, optB88-vdW and RPBE are single points on those structures. optB88-vdW is close kin to rev-vdW-DF2, so their agreement shows little. RPBE has no dispersion, so it binds large fragments too weakly, to the slab and to each other. A star marks what is adsorbed. Energies are electronic, with no zero-point energy unless they say so. PET-MAD ran with D3 dispersion. The slab is W24Si60, with its lowest 48 atoms held, in a cell of 1.24 nm² by 27.5 Å, with a dipole correction. Its k-mesh is 2×2 shifted for structures and 3×3 for energies, which are extrapolated from a Gaussian smearing of 0.2 eV. Each energy had a search for lower electronic states. rev-vdW-DF2's also tested for a magnet, and the other methods have spin only where it found one. In a bond or a structure the slab's atoms are marked (s) and the layer's (l), and z is from the slab's highest atom under the layer alone. Atoms count as bonded within 1.22 times the sum of their covalent radii plus 0.1 Å, and hollows of different stacking aren't told apart. Wavenumbers are with the slab held still, so by the reduced mass the stretch of a bond to one of its atoms is too low, by up to about half where that atom is much the lighter. The layer is held still too, so the stretch of a heavy atom's bond to one of its light atoms can be several times too low. The layer serves as the surface. Its atoms stay near their places in the lowest arrangement found in which all touch the slab, and none of the slab's moves by over about 1.8 Å. Each energy is taken against that layer alone. Whatever the equation names is added to the whole layer. Whether such a layer would form, or last at a process's temperature, isn't tested here.", "the_layer_alone_in_rev-vdW-DF2": {"copies_by_their_bonds": {"Si to 1 Si": 4, "Si to 2 Si and 1 W": 3, "Si to 2 Si": 2, "Si to 3 Si and 1 W": 2, "Si to 1 Si and 1 W": 1}, "contacts_of_bonding_length_between_copies": {"Si–Si": 17}, "it_rebuilds_the_face": "It moves atoms of the slab by up to about 0.8 Å."}, "known_errors": ["Against 9 binding energies of H, O and small molecules on Ru, Rh and Ir, derived from measurements, the mean absolute error was 0.33 eV (29% of the mean size) in rev-vdW-DF2, 0.49 (43%) in r²SCAN+rVV10, 0.33 (29%) in optB88-vdW and 0.29 (25%) in RPBE. In rev-vdW-DF2, all of them were too strong. RPBE's error is mostly that of NH₃ and two alkanes, which it binds too weakly or not at all. In rev-vdW-DF2, 7 differences between them of over 0.2 eV (0.61 on average) were 25% off, and 100% had the right sign. So rev-vdW-DF2 missed our pass mark (0.2 eV and 25%, with differences under 50% off and 85% right in sign). Trends between faces are barely tested. No measured case had a halogen, a precursor or a large ligand, or was on Mo or a compound.", "That check is of clean faces. Among spectators only two values were checked, water's binding among O on Ru and CO's barrier to burning among O on Rh (with 0.44 of a layer, against the measured 0.5), and the mean absolute error was 0.18 eV (20% of the mean size) in rev-vdW-DF2, 0.33 (37%) in r²SCAN+rVV10, 0.18 (21%) in optB88-vdW and 0.27 (30%) in RPBE. These are too few for a pass.", "A lower arrangement may exist. A fragment that is no step's reactant has seldom had such a start.", "Of 161 random states and tops on covered faces, a search twice as long from another seed found one lower by over 0.1 eV for 29 (18%), by 1.12 eV at most, and only a higher one for 25. It found one for 1 of the 2 that had none.", "In 14 random cases with no spin in the narrower cells, VASP's r²SCAN+rVV10 gave the saddles' heights over their two ends within 0.008 eV of this program's on average (1.0% of their mean size), and 0.04 eV at worst."], "search": "The learned potential PET-MAD relaxed 40 starts, and then 16 changes to the lowest. Another learned potential relaxed the lowest again, with more starts. DFT relaxed 5 of the proposed structures.", "reaction": "2 SiH4(g) → SiH3SiH2* + 1.5 H2(g)", "its_energy_eV": {"covered": {"rev-vdW-DF2": -0.9, "r²SCAN+rVV10": -1.08, "optB88-vdW": -0.87, "RPBE": -0.07, "range": "1.01 eV, 138% of their mean size (0.21 eV without RPBE)", "signs": "agree"}, "clean": {"rev-vdW-DF2": -0.96, "r²SCAN+rVV10": -1.01, "optB88-vdW": -0.98, "RPBE": -0.41}}, "rise_from_the_clean_face_eV": {"rev-vdW-DF2": 0.06, "r²SCAN+rVV10": -0.07, "optB88-vdW": 0.11, "RPBE": 0.34, "range": "0.41 eV, 283% of their mean size (0.18 eV without RPBE)", "signs": "differ"}, "in_rev-vdW-DF2": {"bonded": "Si to 1 Si", "bonded_on_the_clean_face": "Si to 1 Si", "bonds_to_the_slab_Å": {"Si1–Si(l)": [2.37]}, "own_bonds_Å": {"Si1–H2": 1.5, "Si1–H3": 1.5, "Si1–Si4": 2.35, "Si4–H5": 1.5, "Si4–H6": 1.5, "Si4–H7": 1.49}, "bader_charge_e": 0.05, "bader_charges_e": {"Si1": 1.33, "H2": -0.64, "H3": -0.64, "Si4": 1.94, "H5": -0.66, "H6": -0.65, "H7": -0.64}, "work_function_eV": {"the_layer_alone": 4.85, "with_it": 4.7}, "wavenumbers_cm-1": "56 67 87 103 230 262 336 417 467 484 631 659 830 869 884 905 2066 2095 2118 2128 2150", "structure_Å": "Si1 0.00 0.00 2.78; H2 0.81 0.42 3.96; H3 -0.50 1.25 2.10; Si4 -1.74 -1.41 3.51; H5 -2.62 -1.80 2.36; H6 -1.11 -2.65 4.06; H7 -2.57 -0.79 4.58; Si(l) 1.35 -1.09 1.16"}, "doubts": ["Some of these results are doubtful; see the notes after them."], "notes_on_the_results": {"doubts": ["SiH3SiH2* moves distant atoms of the slab or the layer by up to 0.45 Å, so its energy may include a change of the face itself."]}, "run_times": ["a search for a fragment's layers with the learned potential PET-MAD (113 atoms): 3,032 s on 16 vCPUs (AMD EPYC).", "anneals by molecular dynamics, and relaxations with a learned potential, and not DFT (96 atoms): 96 s on one shared H100.", "relaxations with a learned potential, and not DFT, 2 runs (96 to 103 atoms): 2 to 19 s each on one shared H100.", "rev-vdW-DF2 relaxation of a slab in our DFT code, 10 runs (96 to 103 atoms): 65 to 350 s each on 16 vCPUs (AMD EPYC, Intel Xeon).", "rev-vdW-DF2 single point on a slab in our DFT code, with a search for lower electronic states, 4 runs (96 to 103 atoms): 27 to 336 s each on 16 vCPUs (AMD EPYC).", "a search for a fragment's poses with the learned potential PET-MAD (103 atoms): 198 s on 16 vCPUs (AMD EPYC).", "r²SCAN+rVV10 single point on a slab in our DFT code, with a search for lower electronic states, 2 runs (96 to 103 atoms): 176 to 212 s each on 16 vCPUs (AMD EPYC).", "optB88-vdW single point on a slab in our DFT code, with a search for lower electronic states, 2 runs (96 to 103 atoms): 40 to 43 s each on 16 vCPUs (AMD EPYC).", "RPBE single point on a slab in our DFT code, with a search for lower electronic states, 2 runs (96 to 103 atoms): 25 to 36 s each on 16 vCPUs (AMD EPYC).", "rev-vdW-DF2 force constants of an adsorbate by finite differences in our DFT code, 2 runs (103 atoms): 219 to 340 s each on 16 vCPUs (AMD EPYC)."]}